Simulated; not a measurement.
{"formula": "LaGeBO5", "space_group": "P3_1", "property": "surface energy and band edges", "of": {"face": "(1 1 -2 0)", "terminations": ["B, with BO2 at 0.14 Å beneath it as cut", "2 O, with 4 O at 0.98 Å beneath it as cut"]}, "method": {"name": "r²SCAN on a slab", "program": "dft"}, "notes": ["The cut breaks 10.8 La–O (2.41 to 2.73 Å) and 2.4 B–O (1.50 to 1.51 Å) bonds per nm², for the two new faces together.", "The slab's two sides differ, so its energy and stress are their means, and any pair of numbers is in the order of the terminations.", "The slab is bare and stoichiometric. A learned potential (PET-OMat) chose its cut.", "The remaining notes are on the crystal's structure and ground state.", "The gap in r²SCAN is typically 20 to 30% too narrow, by our tests."], "caution": "Some of these results are doubtful; see the notes after them.", "structure": {"cell": {"a": 7.016, "c": 6.866}, "sites": [["La", "3a", 0.0017, 0.412, 0], ["Ge", "3a", 0.4207, 0.006, 0.167], ["B", "3a", 0.0144, 0.8992, 0.9736], ["O", "3a", 0.0137, 0.0571, 0.11], ["O", "3a", 0.1394, 0.6126, 0.6728], ["O", "3a", 0.1549, 0.3479, 0.3452], ["O", "3a", 0.3266, 0.1419, 0.3257], ["O", "3a", 0.5478, 0.3897, 0.6564]], "relaxed_in": "r²SCAN", "starting_structure": "a measured one from the Crystallography Open Database", "slab": {"atoms": 120, "thickness_A": 17.5, "surface_cell": {"a": 6.87, "b": 12.15, "gamma": 90.0}}}, "values": {"mean_surface_energy_J_per_m2": null, "ionisation_energy_eV": null, "electron_affinity_eV": null}, "ground_state": {"method": "r²SCAN", "program": "dft", "energy_above_hull_meV_per_atom": 0, "magnetic_order": "none"}, "notes_on_the_results": {"notes": ["As cut, the slab has an electric field inside, from a polar cut or from charge that passes between its sides, and it wasn't relaxed. Another termination of this face needn't have one. Such a field tilts a slab's levels, and makes its energy depend on its thickness. So its figures are unreliable, and none is given as a value."], "on_the_method": {"known_error": "None applies, since it gives no value."}}, "run_times": {"this_property": ["The learned potential PET-OMat, first guess at the structure, which DFT may not use (24 atoms): 11 s on 4 vCPUs (AMD EPYC).", "The learned potential PET-OMat, screening and relaxations of candidate slabs, 4 runs (at most 128 atoms): from 3.0 min (1 face) to 9.8 min (13 faces) on 16 vCPUs, summing to 20 min.", "r²SCAN single point, 22 runs: from 11 s (24 atoms, 54 k-points) to 11 min (144 atoms, 32 k-points, cell with vacuum) on 16 vCPUs (AMD EPYC), summing to 68 min.", "r²SCAN single point, 3 runs (24 atoms): from 25 s (36 k-points) to 29 s (42 k-points) on 4 vCPUs (AMD EPYC), summing to 80 s.", "r²SCAN relaxation in a fixed cell, 4 runs (cell with vacuum): from 41 s (48 atoms, 9 k-points, 7 steps) to 8.1 min (144 atoms, 6 k-points, 17 steps) on 16 vCPUs (AMD EPYC), summing to 12 min.", "r²SCAN single point with band energies, 2 runs (cell with vacuum): 85 s (72 atoms, 9 k-points, bands at 20 k-points) and 5.6 min (144 atoms, 6 k-points, bands at 17 k-points) on 16 vCPUs (AMD EPYC).", "r²SCAN single point with band energies, 2 runs (24 atoms, bands at 1 k-point): 12 s (18 k-points) and 15 s (3×3×3 k-mesh) on 4 vCPUs (AMD EPYC).", "HSE06 single point with band energies (24 atoms, 18 k-points, bands at 2 k-points): 27 s on 16 vCPUs (AMD EPYC).", "HSE06 single point (48 atoms, 4 k-points, cell with vacuum): 17 min on 16 vCPUs (AMD EPYC).", "Together these used 33 vCPU-hours.", "These runs were for 6 cuts of its faces together."]}}